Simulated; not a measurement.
{"formula": "Ba3Sr3ZnIn2", "space_group": "P-62m", "property": "orbital make-up of the electronic states", "method": {"name": "r²SCAN, with Löwdin's projections of the states", "program": "our DFT code", "known_error": "In our tests on 61 crystals, our DFT code and VASP agreed within 0.05 eV on a centre and 1 point on a share nine times in ten, but another choice of orbitals often changes a share by 10 to 60% of itself, and typically moves a centre by 0.1 eV, or by 0.3 for an early metal's d and 0.7 for a metal's p."}, "notes": ["Our DFT code projects the states on free atoms' orbitals, made orthogonal by Löwdin's method, and our own script averages over energy, so counts and shares are approximate.", "A shell's centre is the mean energy of the middle 80% of its filled states, over all its element's atoms, and its marks are the means around their 10% and 90% points. Its count includes its share of the bonds, so a formally empty shell has one too.", "In our tests against measurement (in arXiv:1505.05245 and arXiv:2007.11150), r²SCAN put the d states of Zn and Cd 1.6 to 3.2 eV too high.", "Energies are from the Fermi level, and states are counted down to −17 eV. A shell may have gaps between its marks, so its centre is a mean and needn't be a level. Weight in a distant band can pull a mark far out, and the centre too.", "Densities of states are of both spins, and are converged to about 5%, except beside narrow peaks and in dips. Those at the Fermi level are averaged over about 0.1 eV, so beside a steep edge they take in its tail.", "The rest of the states lies in shells that aren't named, such as most elements' outer s, or in no orbital, as between the atoms. Most metals' empty p shells aren't projected on, so their neighbours' counts and shares take in part of that weight.", "The empty d shells of Ba and Sr are projected on for the shares, and not for the counts.", "The d shells of Ba and Sr are wide enough to take in part of the neighbours' states, so their weight at the Fermi level can be too high.", "These states are calculated without spin–orbit coupling, which would split Ba 5p and In 5p.", "The remaining notes are on the crystal's structure and ground state.", "r²SCAN can give a metal moments that are too large, or that the real one lacks, and can choose the wrong order."], "values": {"filled_shells": {"Ba 5p": {"electrons_per_atom": 6.0, "centre_eV": -14.27, "lower_mark_eV": -14.5, "upper_mark_eV": -14.1}, "Zn 3d": {"electrons_per_atom": 10.0, "centre_eV": -7.2, "lower_mark_eV": -7.3, "upper_mark_eV": -7.1}, "In 5s": {"electrons_per_atom": 1.7, "centre_eV": -4.92, "lower_mark_eV": -5.4, "upper_mark_eV": -2.9}, "In 5p": {"electrons_per_atom": 3.3, "centre_eV": -0.85, "lower_mark_eV": -1.8, "upper_mark_eV": -0.2}}, "states_at_the_fermi_level_per_eV_per_atom": 0.9, "mean_states_per_eV_per_atom_in_ranges_from_the_fermi_level": {"−1.5 to 0 eV": 0.8, "−0.3 to 0 eV": 0.94, "0 to 0.3 eV": 0.87, "0 to 1.5 eV": 1.14}, "shares_at_the_fermi_level_percent": {"Ba 5d": 40, "In 5p": 27, "Sr 4d": 20, "the rest": 13}, "states_at_the_fermi_level_per_eV_per_atom_of_its_element": {"Ba 5d": 1.08, "Sr 4d": 0.54, "Zn 3d": 0.005, "In 5s": 0.018, "In 5p": 1.08}}, "structure": {"cell": {"a": 9.71, "c": 4.651}, "sites": [["Ba", "3f", 0.2517, 0, 0], ["Sr", "3g", 0.5858, 0, 0.5], ["Zn", "1b", 0, 0, 0.5], ["In", "2c", "1/3", "2/3", 0]], "relaxed_in": "r²SCAN", "starting_structure": "a calculated one from the Alexandria database"}, "ground_state": {"method": "r²SCAN", "program": "our DFT code", "energy_above_hull_meV_per_atom": 100, "magnetic_order": "ferromagnetic"}, "notes_on_the_results": {"notes": ["Within 1.5 eV of the Fermi level the density of states, per eV and atom and averaged over about 0.1 eV, is highest (1.75) at +0.80 eV. It stays above half of that from +0.58 to +1.48 eV. Within 1.5 eV of the Fermi level it is lowest (0.36) at −0.95 eV."]}, "run_times": {"this_property": ["Our DFT code, r²SCAN single point with density of states, 2 runs (9 atoms, 200 k-points, 896-point k-mesh for the density of states, spin-polarised): 95 s to 3.4 min each on 16 vCPUs (Intel Xeon).", "Of these, the runs added for the analysis of the shells (methods run: r²SCAN) used 25 vCPU-minutes.", "Of these, the runs added for the analysis of the Fermi level (methods run: r²SCAN) used 54 vCPU-minutes.", "A calculation may also rest on runs that weren't added for it."]}}